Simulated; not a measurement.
{"formula": "Zn2SeS", "space_group": "R3m", "property": "surface energy and band edges", "of": {"face": "(0 1 -1 5)", "terminations": ["Zn, with S at 0.37 Å beneath it as cut", "Se, with Zn at 0.26 Å beneath it as cut"]}, "method": {"name": "r²SCAN on a slab", "program": "dft"}, "notes": ["The cut breaks 6.0 Zn–S (2.33 to 2.37 Å) and 3.0 Zn–Se (2.42 Å) bonds per nm², for the two new faces together.", "The slab's two sides differ, so its energy and stress are their means, and any pair of numbers is in the order of the terminations.", "The slab is bare and stoichiometric. A learned potential (PET-OMat) chose its cut.", "The remaining notes are on the crystal's structure and ground state.", "The gap in r²SCAN is typically 20 to 30% too narrow, by our tests."], "caution": "Some of these results are doubtful; see the notes after them.", "structure": {"cell": {"a": 3.908, "c": 19.163}, "sites": [["Zn", "3a", 0, 0, 0], ["Zn", "3a", 0, 0, 0.4926], ["Se", "3a", 0, 0, 0.6207], ["S", "3a", 0, 0, 0.1216]], "relaxed_in": "r²SCAN", "starting_structure": "a calculated one from the Materials Project", "slab": {"atoms": 32, "thickness_A": 20.3, "surface_cell": {"a": 3.91, "b": 8.74, "gamma": 77.1}}}, "values": {"mean_surface_energy_J_per_m2": null, "ionisation_energy_eV": null, "electron_affinity_eV": null}, "ground_state": {"method": "r²SCAN", "program": "dft", "energy_above_hull_meV_per_atom": 13, "magnetic_order": "none"}, "notes_on_the_results": {"notes": ["As cut, the slab seems to have an electric field inside, from a polar cut or from charge that passes between its sides, and it wasn't relaxed. Another termination of this face needn't have one. Such a field tilts a slab's levels, and makes its energy depend on its thickness. So its figures are unreliable, and none is given as a value."], "on_the_method": {"known_error": "None applies, since it gives no value."}}, "run_times": {"this_property": ["The learned potential PET-OMat, first guess at the structure, which DFT may not use (4 atoms): 6 s on 4 vCPUs (Intel Xeon).", "The learned potential PET-OMat, screening and relaxations of candidate slabs, 4 runs (at most 128 atoms): from 19 s (1 face) to 3.1 min (12 faces) on 16 vCPUs, summing to 7.1 min.", "r²SCAN relaxation in a fixed cell, 4 runs (cell with vacuum): from 19 s (28 atoms, 9 k-points, 3 steps) to 48 s (40 atoms, 10 k-points, 5 steps) on 16 vCPUs (AMD EPYC), summing to 2.3 min.", "r²SCAN single point, 10 runs: from 9 s (4 atoms, 117 k-points) to 1.7 min (4 atoms, 2,730 k-points) on 4 vCPUs (AMD EPYC), summing to 6.9 min.", "r²SCAN single point, 9 runs (cell with vacuum): from 21 s (40 atoms, 9 k-points) to 3.4 min (40 atoms, 70 k-points) on 16 vCPUs (AMD EPYC), summing to 12 min.", "r²SCAN single point with band energies, 2 runs (40 atoms, cell with vacuum): 48 s (9 k-points, bands at 20 k-points) and 58 s (12 k-points, bands at 21 k-points) on 16 vCPUs (AMD EPYC).", "r²SCAN single point with band energies (4 atoms, 108 k-points, bands at 1 k-point): 5 s on 4 vCPUs (AMD EPYC).", "HSE06 single point (4 atoms, 108 k-points): 9 s on 16 vCPUs (AMD EPYC).", "HSE06 single point, 2 runs (28 atoms, cell with vacuum): 5.5 min (4 k-points) and 6.4 min (8 k-points) on 16 vCPUs (AMD EPYC).", "Together these used 9.7 vCPU-hours.", "These runs were for 5 cuts of its faces together."]}}